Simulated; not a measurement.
{"molecule": "Ga(PH3)", "what": "The cross section and rate for the ionisation of (phosphine)gallium by electrons, with its polarisability, in the gas", "formula": "H3GaP", "ligands": {"PH3": "phosphine"}, "about": "Each species is calculated as one molecule in vacuum, in its lowest form found. Molecules are chosen to fill series, and some have never been made.", "series": ["The ions of M(PH3), in the gas", "The ions of GaL (L neutral), in the gas", "The ions of GaHₙ(PH3), in the gas", "The ions of GaMeₙ(PH3), in the gas", "The ions of GaClₙ(PH3), in the gas"], "method": {"structure": "The lowest form found of the neutral, a doublet, from starts that the learned potential OrbMol-v2 proposed. It was relaxed in ωB97X-D3(BJ), in PySCF.", "cross_section": "The binary-encounter-Bethe (BEB) model of Kim and Rudd (Phys. Rev. A 50, 3954), a formula with no fitted constant, on the binding and kinetic energies of Hartree–Fock orbitals from PySCF 2.15.1. Those are in def2-TZVP. The level with the largest share (99%) of the orbital that ωB97X-D3(BJ)'s ion lacks is moved to ωB97M-V's vertical ionisation energy, as is any that lies above that, and the others keep Hartree–Fock's energies, which are often too deep. The rates depend strongly on those levels, so they're rougher than the peak. It's the total over all the ions that a collision gives, but leaves out excitation followed by autoionisation. Orbitals of like energies are listed together. Atoms beyond Ne have that basis uncontracted, and SBKJC core potentials, after Huo and Kim (Chem. Phys. Lett. 319, 576). Ionisation from those cores is left out.", "on_G₀W₀'s_levels": "The same sum, on ωB97X-D3(BJ)'s orbitals in that basis, with their binding energies from PySCF's G₀W₀ (density-fitted, by analytic continuation), and with no level moved. Each estimates a band of the photoelectron spectrum, without spin–orbit coupling, though beyond about 20 eV a real band often breaks up into satellites. Levels that DFT puts deeper than 40 eV only keep DFT's energies, and are marked so. A level's make-up is Löwdin's, in the free atoms' orbitals. Each spin has levels of its own, which only roughly stand for the ion's multiplets.", "dipole_and_polarisability": "ωB97M-V without its VV10 term, in PySCF, with all electrons in x2c-TZVPPall and diffuse functions. The polarisability is the electronic part alone, from the dipole in small static fields."}, "checks_against_measurements": ["On 13 measured peak cross sections of main-group molecules (etchants, CO2 and halides of Si, Ga, Ge and Sn), BEB on Hartree–Fock's levels is off by a mean of 1.54 Å² (20.6%), and it misses the limits that were set beforehand (20% in values, 50% in their differences, and 85% of those with the right sign). Its mean signed error is -9.8%, and its largest is 3.71 Å². Its differences between related molecules are 38% off, and 10 of the 11 that are clearly not zero have the right sign. On those 13, BEB on G₀W₀'s levels is off by 22.7%, and misses the limits too. On 7 more (alcohols, oxides of nitrogen and C2H2), which are too few to judge, the two are off by 12.5% and 20.6%, or 16.1% and 19.5% with a rough value for SiMe4.", "The rates, and the cross sections away from the peak, aren't checked.", "On 240 measured photoelectron bands up to 20 eV, of 50 small closed-shell molecules with no metal (matched in order), G₀W₀ is off by a mean of 0.24 eV (1.6%) and at most 1.0 eV, which passes the limit of 3% that was set beforehand. On 58 measured first bands of closed shells, many with heavy atoms, G₀W₀ is off by a mean of 0.15 eV (1.3%) and at most 0.5 eV, which passes the limit of 3% that was set beforehand. Radicals' aren't checked.", "On 16 measured polarisabilities (of hydrides, halides, three metallocenes and OsO4), ωB97M-V is off by a mean of 0.31 Å³ (3.6%), which passes the limit of 6% that was set beforehand, as do its trends. It had no case like this one, so this counts as unchecked."], "vertical_ionisation_energy_eV": {"ωB97M-V": 5.43, "PBE0-D3(BJ)": 5.55, "r²SCAN-D4": 5.69, "B2GP-PLYP-D3(BJ)": 5.44, "CCSD(T)": 5.48}, "Hartree–Fock_orbitals_[binding_eV,kinetic_eV,electrons]": [[5.5, 12.8, 1, "moved to the ionisation energy"], [8.7, 18.1, 1], [9.4, 18.3, 1], [13.1, 15.7, 1], [13.9, 15.3, 1], [15.1, 16.6, 2], [15.3, 16.4, 2], [24.2, 10.6, 2], [30.9, 352.9, 10], [122.2, 166.7, 6], [178.2, 88.7, 2]], "BEB_cross_section_Å²": {"8 eV": 1.23, "10 eV": 2.16, "12 eV": 3.12, "15 eV": 4.3, "20 eV": 6.31, "30 eV": 8.43, "50 eV": 9.51, "70 eV": 9.28, "100 eV": 8.48, "200 eV": 6.31, "500 eV": 3.67, "1000 eV": 2.26}, "its_peak": {"eV": 52, "Å²": 9.52}, "BEB_rate_coefficient_for_Maxwellian_electrons_m³_per_s": {"kT = 2 eV": {"value": 2.8e-15, "with_the_methods'_highest_and_lowest_ionisation_energies": [2.3e-15, 2.8e-15]}, "kT = 3 eV": {"value": 1e-14, "with_the_methods'_highest_and_lowest_ionisation_energies": [8.8e-15, 1e-14]}, "kT = 5 eV": {"value": 3.3e-14, "with_the_methods'_highest_and_lowest_ionisation_energies": [3.1e-14, 3.3e-14]}, "kT = 10 eV": {"value": 1e-13, "with_the_methods'_highest_and_lowest_ionisation_energies": [9.9e-14, 1e-13]}}, "on_G₀W₀'s_levels": {"G₀W₀_levels_[binding_eV,kinetic_eV,electrons,make-up]": [[5.5, 14.4, 1, "86% Ga 4p"], [9.1, 19.6, 1, "52% Ga 4s, 24% P 3p"], [9.5, 19.6, 1, "44% Ga 4s, 29% P 3p"], [12.5, 16.8, 1, "44% P 3p, 40% Ga 4s"], [13.0, 16.6, 1, "41% Ga 4s, 39% P 3p"], [14.1, 16.6, 2, "50% H 1s, 46% P 3p"], [14.4, 16.5, 2, "46% P 3p, 43% H 1s"], [21.4, 13.1, 2, "56% P 3s, 36% H 1s"], [25.4, 354.5, 10, "100% Ga 3d"], [104.4, 165.7, 6, "100% Ga 3p", "DFT's"], [155.2, 88.0, 2, "100% Ga 3s", "DFT's"]], "BEB_cross_section_Å²": {"8 eV": 1.14, "10 eV": 1.97, "12 eV": 2.87, "15 eV": 4.2, "20 eV": 6.34, "30 eV": 8.71, "50 eV": 9.94, "70 eV": 9.74, "100 eV": 8.94, "200 eV": 6.72, "500 eV": 3.95, "1000 eV": 2.45}, "its_peak": {"eV": 54, "Å²": 9.96}, "BEB_rate_coefficient_for_Maxwellian_electrons_m³_per_s": {"kT = 2 eV": 2.6e-15, "kT = 3 eV": 9.4e-15, "kT = 5 eV": 3.2e-14, "kT = 10 eV": 1.1e-13}, "agreement": "Its first level, at 5.45 eV, is within 1% of ωB97M-V's vertical ionisation energy. Its peak is 5% above that on Hartree–Fock's levels, and its rate at kT = 3 eV is 6% below theirs."}, "in_ωB97M-V": {"dipole_moment_D": 1.9, "mean_polarisability_Å³": 14.0}, "atoms_in_ωB97X-D3(BJ)_Å": "Ga 0.000 0.000 0.000; P 2.294 -0.866 0.968; H 3.296 -1.671 0.372; H 2.662 -1.145 2.306; H 2.980 0.362 0.858", "run_times": ["ωB97X-D3(BJ) relaxations of a neutral species, with its vibrations, and its single points in four functionals and with spin–orbit coupling, and its ions at that structure, its Hartree–Fock orbitals and its dipole in small fields, in PySCF (5 atoms): 363 s on 4 vCPUs (Intel Xeon).", "ωB97X-D3(BJ) single points of a neutral and its cation, with the neutral's Hartree–Fock orbitals and G0W0 levels, in PySCF (5 atoms): 32 s on 4 vCPUs (AMD EPYC)."]}